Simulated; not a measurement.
{"property": "capture of carriers at a defect's level", "host": "wurtzite GaN", "formula": "GaN", "space_group": "P6_3mc", "defect": "Cd on a site of Ga next to a vacancy of Ga", "symbol": "Cd_Ga–v_Ga", "level": "(-2/-3)", "series": ["Capture at the levels of Cd_Ga–v_Ga in wurtzite GaN", "Capture at the (-2/-3) level of Cd_Ga in wurtzite GaN, alone and with a neighbouring defect", "Capture at the (-2/-3) level of v_Ga in wurtzite GaN, alone and with a neighbouring defect"], "method": "Every value is calculated by DFT, and not measured, in our plane-wave PAW DFT code. Each is under its method's name: the screened hybrid HSE06; DD-r²SCAN, which is r²SCAN with a share of 1/ε∞ = 0.184 of unscreened exact exchange; the middle-range hybrid HISS; or plain r²SCAN, whose gap is too narrow. The cell has 156 sites, on r²SCAN's lattice, with one mean-value k-point and smooth cutoffs centred on 480 eV (HSE06 and HISS) and 510 eV (DD-r²SCAN and r²SCAN). Each charge's start came from a search of many sites, shapes and spins in r²SCAN and HSE06, on an earlier build. HSE06 relaxed those starts. To find two states that a downhill path joins, one charge's structure is then given the other charge and relaxed. Each method relaxed both states at those spins, and followed each along the line through the minima, with closed shells kept unpolarised. Lower electronic states were searched for at both minima's structures, and not at the other points. The points take a looser SCF tolerance than the default, which moved a test's energy by under 0.2 meV. Where the carrier leaves its orbital on the defect, the difference of the two curves is extended as a straight line. Levels have Kumagai and Oba's correction (Phys. Rev. B 89, 195205), and count from that method's own band edges. The ions beyond the cell are added, as a second vibration that a point charge displaces, to the relaxation energies, Huang–Rhys factors, light, barriers and cross-sections. Cross-sections follow Alkauskas, Yan and Van de Walle (Phys. Rev. B 90, 075202), on each method's anharmonic curves. All take HSE06's electron–phonon coupling with the bands within 26 meV of the edge, uncorrected for the cell's charge, and a point charge's Sommerfeld factor at HSE06's harmonic mean mass. That analysis is by our own code. There is no spin–orbit coupling, dispersion term, vibrational entropy or narrowing of the gap by vibrations.", "lab_check": {"result": "This kind missed most of the marks that were set before it was compared with measurements. Only its levels passed. The figures are HSE06's, mostly for Si, Ge and GaN, and no gate oxide or silicon nitride was checked.", "levels": "Passed in HSE06 and DD-r²SCAN, and missed in the other two. 55 of 57 were found, and missed by 0.13 eV on average (10% of the gap), and by up to 0.67. DD-r²SCAN's missed by 0.13, HISS's by 0.18 and r²SCAN's by 0.28. Differences within a host missed by 0.14 eV, which is 90% of their mean size, though those over 0.2 eV had the right sign in 93% of pairs. The only three in oxides (Ga₂O₃ and ZnO) were all about 0.4 eV too shallow (34 to 71% of their depth). HSE06's gaps of GaN and AlN are 8% too narrow, and the other hybrids' 5 to 16% too wide. Oxides' gaps may be further off.", "relaxation_energies": "Missed. 20 were too large by 0.17 eV on average (53% of the measured mean), as an offset and not a factor, and the other hybrids' were larger still. In GaN about 0.07 eV of that comes from how the measured ones are defined. Changes within a host were good to 28%, and those over 0.1 eV had the right sign in 96% of pairs. Ten phonon energies were 37% too low, largely as they leave out the ions beyond the cell.", "light": "Missed. All 16 energies were too low, by 0.45 eV on average (17%; DD-r²SCAN's missed by 12% and HISS's by 11%) and by up to 1.3 in ZnO, though changes over 0.2 eV within a host all had the right sign. Ten widths in GaN were within 11% on average, but their order was unreliable.", "cross_sections": "Missed badly. 30 of 44 got a value. The 16 that release under three times their relaxation energy were off by a median factor of 10, and by up to 10⁵. The other 14 were off by a median factor of about 6,000, and by up to 10¹⁰ or more, nearly all too low, as were all 7 at attractive centres.", "barriers": "Missed. The cross-sections' own had a value for only 11, which missed by 0.02 eV on average, or as much as their size. Of the 16 classical barriers on the curves, 8 were under 0.1 eV, and the rest were 0.12 to 2.3 eV. So a high barrier or a small cross-section here doesn't show that the real capture is slow."}, "known_error": "A random sample, of 69 levels of 25 defects, was repeated in HSE06 in a cell about twice as large, at one k-point. In gaps over 2 eV the levels moved by 0.3% of the gap on average, the relaxation energies by 1.5% of their mean and the barriers by 5% of theirs. In narrower gaps those were 1.3%, 7% and 27%, the last mostly in a few cases. Cross-sections typically moved under twofold, but at worst by over 10⁵ (in Ge). By the later, fuller set of those repeats, about one in nine distances between the minima, and one in seven Huang–Rhys factors, moved by 10% or more. Searching 26 crossings in all coordinates changed their barriers by about 20% of their mean, and lowered 5 by over 0.1 eV. In a small cell, VASP's HSE06 repeated 172 sums of the two relaxation energies to 0.3% of their mean in the wider gaps, and to 0.5% in the narrower. In one more it ended in another electronic state, and was 55% higher. A barrier that rests on an extended curve is rough. Searching 61 defects again, with three times the random moves, found a lower state at 7 of their 183 stable charges (4%).", "definitions": "Q is the mass-weighted distance along the straight line from the higher charge's minimum (x = 0) to the lower's (x = 1). A charge's relaxation energy is its energy at the other's structure above its own minimum. Its phonon energy is from the cell's curvature along Q about that minimum, and its Huang–Rhys factor counts the phonons in its relaxation. A barrier on the curves is the least classical energy at which the two states meet, with the carrier at its band's edge. Tunnelling or a crossing off the line can make a real activation energy far lower, and a repulsive centre's field adds to it. Marcus's is (released − λ)²/4λ, for the mean relaxation energy λ, where the two are within twofold. A capture is inverted if it releases more than the final charge's relaxation energy. Light's energies are vertical ones, between the level and that band's edge. They're given where they lie in the gap and both charges keep the carrier on the defect, and don't show that it glows. A width is at half height, for a Gaussian. It takes one vibration along the line for all those in the cell, and so is narrower than they would give wherever soft and stiff ones both take part. A cross-section is for direct capture by many phonons alone, into one final structure, and is the coefficient over √(3kT/m), with the density-of-states mass. It leaves out capture through excited or hydrogen-like states, other vibrations, Auger capture and light, so a real one can be far larger. The carrier is taken to be in its band, though many oxides trap holes by themselves. A host's atom between the sites, with an empty site beside it, has sometimes just swung aside by about 1 Å, with its bonds whole. A small v is a vacancy.", "notes_with_values_in_HSE06_unless_they_name_another_method": ["Some of these results are doubtful; see the notes after them."], "band_gap_eV": {"HSE06": 3.21, "DD-r²SCAN": 3.69, "HISS": 4.06, "r²SCAN": 2.36}, "level_above_valence_band_eV": {"HSE06": 2.11, "DD-r²SCAN": 2.41, "HISS": 2.56, "r²SCAN": 1.66}, "distance_between_the_minima_u½Å": {"HSE06": 1.69, "DD-r²SCAN": 1.71, "HISS": 1.75, "r²SCAN": 1.41}, "longest_move_of_an_atom_Å": {"HSE06": 0.1, "DD-r²SCAN": 0.1, "HISS": 0.11, "r²SCAN": 0.08}, "part_of_each_relaxation_energy_from_ions_beyond_the_cell_eV": 0.14, "states": [{"charge": -2, "net_spin_μB": 2, "structure_in_HSE06": "One Cd lies on a 4-fold site of Ga, with 4 N at 2.12 to 2.21 Å. A 4-fold site of Ga is empty, 3.09 Å from the Cd.", "relaxation_energy_eV": {"HSE06": 0.53, "DD-r²SCAN": 0.59, "HISS": 0.69, "r²SCAN": 0.34}, "phonon_energy_meV": {"HSE06": 35, "DD-r²SCAN": 36, "HISS": 38, "r²SCAN": 32}, "Huang_Rhys_factor": {"HSE06": 13.0, "DD-r²SCAN": 14.0, "HISS": 16.0, "r²SCAN": 7.7}}, {"charge": -3, "net_spin_μB": 1, "structure_in_HSE06": "One Cd lies on a 4-fold site of Ga, with 4 N at 2.11 to 2.22 Å. A 4-fold site of Ga is empty, 3.06 Å from the Cd.", "relaxation_energy_eV": {"HSE06": 0.63, "DD-r²SCAN": 0.66, "HISS": 0.74, "r²SCAN": 0.47}, "phonon_energy_meV": {"HSE06": 39, "DD-r²SCAN": 40, "HISS": 41, "r²SCAN": 38}, "Huang_Rhys_factor": {"HSE06": 14.0, "DD-r²SCAN": 15.0, "HISS": 16.0, "r²SCAN": 10.0}}], "electron_capture": {"reaction": "Cd_Ga–v_Ga(-2) + e⁻ → Cd_Ga–v_Ga(-3)", "centre": "repulsive", "energy_released_eV": {"HSE06": 1.1, "DD-r²SCAN": 1.28, "HISS": 1.5, "r²SCAN": 0.71}, "barrier_rests_on_an_extended_curve_in": "HSE06 and r²SCAN", "barrier_on_the_curves_eV": {"HSE06": 0.08, "r²SCAN": 0.03}, "Marcus's_barrier_eV": {"HSE06": 0.12, "DD-r²SCAN": 0.17, "HISS": 0.22, "r²SCAN": 0.06}, "emitted_light_eV": {"HSE06": 0.47, "DD-r²SCAN": 0.61, "HISS": 0.76, "r²SCAN": 0.24}, "its_width_at_0_K_eV": {"DD-r²SCAN": 0.43, "HISS": 0.45}, "absorbed_light_that_frees_the_carrier_eV": {"HSE06": 1.63, "DD-r²SCAN": 1.87, "HISS": 2.19, "r²SCAN": 1.04}, "direct_multiphonon_cross_section_at_300_K_cm²": {"HSE06": 1.5e-21, "DD-r²SCAN": 5.6e-22, "HISS": 1.8e-22, "r²SCAN": 3.5e-21}, "its_range_among_the_hybrids_in_decades": 0.9, "in_HSE06": {"coupling_eV_per_u½Å": 0.0047, "coupling_taken_at": "Cd_Ga–v_Ga(-2)", "Sommerfeld_factor_at_300_K": 0.0017, "coefficient_at_300_K_cm³_per_s": 3.9e-14, "cross_section_cm²": {"150 K": 1.1e-22, "450 K": 5.9e-21}, "its_activation_energy_near_300_K_eV": 0.09}}, "hole_capture": {"reaction": "Cd_Ga–v_Ga(-3) + h⁺ → Cd_Ga–v_Ga(-2)", "centre": "attractive", "energy_released_eV": {"HSE06": 2.11, "DD-r²SCAN": 2.41, "HISS": 2.56, "r²SCAN": 1.66}, "barrier_rests_on_an_extended_curve_in": "HSE06, DD-r²SCAN, HISS and r²SCAN", "barrier_on_the_curves_eV": {"HSE06": "1.1 to 2.1, by where the extension begins"}, "Marcus's_barrier_eV": {"HSE06": 1.01, "DD-r²SCAN": 1.28, "HISS": 1.19, "r²SCAN": 0.98}, "emitted_light_eV": {"HSE06": 1.58, "DD-r²SCAN": 1.83, "HISS": 1.87, "r²SCAN": 1.32}, "its_width_at_0_K_eV": {"DD-r²SCAN": 0.37, "HISS": 0.43, "r²SCAN": 0.3}, "absorbed_light_that_frees_the_carrier_eV": {"HSE06": 2.75, "DD-r²SCAN": 3.08, "HISS": 3.29, "r²SCAN": 2.13}, "doubts_on_the_cross_section": "An attractive centre often captures much faster through its hydrogen-like states.", "direct_multiphonon_cross_section_at_300_K_cm²": {"DD-r²SCAN": "under 1e-24", "HISS": 4.5e-24, "r²SCAN": 1.3e-22}, "in_HSE06": {"coupling_eV_per_u½Å": 0.019, "coupling_taken_at": "Cd_Ga–v_Ga(-2)", "Sommerfeld_factor_at_300_K": 35.0}}, "agreement_between_methods": {"the_level_lies": {"in the gap's upper half": "HSE06, DD-r²SCAN, HISS and r²SCAN"}, "the_lower_barrier_on_the_curves_is": {"the electron's": "DD-r²SCAN, HISS and r²SCAN"}, "the_electron's_capture_is": {"inverted": "HSE06, DD-r²SCAN, HISS and r²SCAN"}, "the_hole's_capture_is": {"inverted": "HSE06, DD-r²SCAN, HISS and r²SCAN"}, "range_of_λ_among_the_hybrids_as_percent_of_its_mean": 21}, "atoms_in_HSE06": {"orbital_that_takes_the_carrier": "By Löwdin's projections at x = 0.5 and one k-point, which can make like atoms differ, it has 67% on N7 (mostly p), and 3% on the half of the atoms that is furthest from the defect.", "bonds_and_near_distances_that_change_most_Å_from_-2_to_-3": ["Ga1–N7 1.938 → 1.856", "N7–Ga2 1.921 → 1.843", "Ga3–N7 1.921 → 1.848", "N1–N2 3.431 → 3.495", "N7–N3 3.643 → 3.586", "N3–N1 3.275 → 3.329", "Ga3–N10 1.962 → 1.999", "Ga2–N9 1.936 → 1.971", "Ga1–N8 1.959 → 1.993"], "shortest_distances_between_a_vacancy's_neighbours_Å": ["N–N 3.28 → 3.33 (3.18 in the perfect crystal)", "N–N 3.43 → 3.49 (3.18 in the perfect crystal)", "N–N 3.51 → 3.50 (3.18 in the perfect crystal)", "N–N 3.53 → 3.51 (3.18 in the perfect crystal)", "N–N 3.53 → 3.58 (3.18 in the perfect crystal)", "N–N 3.64 → 3.59 (3.18 in the perfect crystal)"], "columns": "atom | place at x = 0, in Å from the defect's middle | move to x = 1, in Å | moments at x = 0 and 1, in μB | Bader charges likewise", "nearest_atoms": ["Cd1 | -0.75 0.43 -1.28 | 0.03 -0.01 0.01 | 0.03 0.03 | 1.03 1.03", "N1 | 0.74 -0.40 3.35 | -0.02 -0.01 0.05 | 0.07 0.03 | -1.64 -1.66", "N2 | 0.76 -2.40 0.57 | -0.02 -0.04 -0.01 | 0.03 0.01 | -1.66 -1.67", "N3 | -1.05 0.62 0.81 | -0.02 0.01 0.00 | 0.74 0.75 | -1.19 -1.19", "N4 | 0.97 -0.57 -2.06 | 0.02 0.01 0.00 | 0.01 0.01 | -1.64 -1.64", "N6 | -0.83 2.51 -2.01 | 0.00 0.00 0.00 | 0.01 0.01 | -1.66 -1.67", "N7 | 2.58 0.62 0.54 | -0.08 -0.03 0.03 | 0.74 0.01 | -1.23 -1.67", "Ga1 | 2.38 0.47 -1.38 | 0.01 0.01 0.10 | 0.03 0.00 | 1.69 1.68", "Ga2 | 2.33 2.37 1.31 | 0.02 -0.08 -0.04 | 0.03 0.00 | 1.69 1.68", "Ga3 | 3.96 -0.47 1.30 | -0.07 0.06 -0.04 | 0.02 0.00 | 1.69 1.68", "N8 | 2.35 2.33 -1.97 | 0.00 0.01 -0.01 | 0.01 0.00 | -1.69 -1.70", "N9 | 2.35 2.34 3.24 | 0.00 0.00 -0.01 | 0.00 0.00 | -1.69 -1.70", "N10 | 5.54 0.49 0.65 | 0.03 0.00 0.01 | 0.03 0.00 | -1.69 -1.70"]}, "curves_in_HSE06": {"columns": "x | Q in u½Å | the cell's energy in eV above its own minimum, of Cd_Ga–v_Ga(-2) | of Cd_Ga–v_Ga(-3). Brackets mark a point that the curve leaves out, as one charge's electrons are changing their state there or before it, and a dash one that wasn't obtained.", "points": ["-2.52 | -4.27 | 2.586 | –", "-1.83 | -3.09 | 1.391 | –", "-1.19 | -2.01 | 0.596 | (1.679)", "-0.58 | -0.98 | 0.142 | (1.163)", "0.00 | 0.00 | 0.000 | 0.492", "0.25 | 0.42 | 0.026 | 0.280", "0.50 | 0.85 | 0.103 | 0.126", "0.75 | 1.27 | 0.228 | 0.032", "1.00 | 1.69 | (0.385) | 0.000", "1.52 | 2.58 | (0.601) | 0.146", "2.06 | 3.49 | – | 0.608", "2.60 | 4.40 | – | 1.407", "3.16 | 5.35 | – | 2.606"]}, "host_crystal": {"primitive_cell_Å": ["3.1839 0.0000 0.0000", "-1.5920 2.7574 0.0000", "0.0000 0.0000 5.1846"], "supercell_matrix": [[3, -1, 1], [-2, -3, 2], [1, -2, -2]], "nearest_image_Å": 12.6, "means_over_directions_in_r²SCAN": {"optical_permittivity": 5.43, "static_permittivity": 9.95, "mean_longitudinal_optical_phonon_meV": 91}, "masses_of_one_band_and_valley_in_HSE06": {"electron": {"density_of_states": 0.2, "harmonic_mean": 0.2}, "hole": {"density_of_states": 1.4, "harmonic_mean": 0.51}}}, "notes_on_the_results": {"notes_with_values_in_HSE06_unless_they_name_another_method": ["In the search for starts this pair at -2 and -3 lay above its separated parts at every Fermi level, so there it isn't bound, and would last only while they can't move.", "In HSE06 the range of the hole's barrier includes an extension from a point at which two orbitals seem to mix, which tends to be too high.", "In HSE06 the carrier changes its orbital on the defect between the minima. The curves keep to one orbital, so barriers beyond that change are less sure."]}, "run_times": ["HSE06 relaxation and search for lower electronic states in our DFT code, 3 runs (155 atoms): 25 to 31 s each on one H100.", "HSE06 in our DFT code: both charges' relaxations, the points of both curves, and the searches for lower electronic states (155 atoms): 222 s on one H100.", "HSE06 relaxation of the perfect supercell, and band edges in the primitive cell, in our DFT code (156 atoms): 19 s on one H200.", "HSE06 electron–phonon couplings with the band edges in our DFT code (155 atoms): 159 s on one H100.", "DD-r²SCAN in our DFT code: both charges' relaxations, the points of both curves, and the searches for lower electronic states (155 atoms): 256 s on one H100.", "DD-r²SCAN relaxation of the perfect supercell, and band edges in the primitive cell, in our DFT code (156 atoms): 17 s on one H200.", "HISS in our DFT code: both charges' relaxations, the points of both curves, and the searches for lower electronic states (155 atoms): 304 s on one H100.", "HISS relaxation of the perfect supercell, and band edges in the primitive cell, in our DFT code (156 atoms): 28 s on one H200.", "r²SCAN in our DFT code: both charges' relaxations, the points of both curves, and the searches for lower electronic states (155 atoms): 1,223 s on 32 vCPUs (AMD EPYC 9755).", "r²SCAN relaxation of the perfect supercell, and band edges in the primitive cell, in our DFT code (156 atoms): 12 s on one H200."]}